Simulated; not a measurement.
{"series": "Two layers of PtSe₂, antiparallel", "what_changes": "the vertical pressure", "about": "These values are gathered from the members' own records, and the series may have further members that aren't given here. A pair of members is compared in the methods that have both. The methods disagree on it if two put it in opposite orders, each by more than any stated margin, and it's otherwise too close to tell if one is within that margin. Signs are counted likewise. A percentage is null where the mean size is within the margin. Agreement between methods doesn't show that they're right.", "quantities": [{"quantity": "the size of the change in the potential's step between the two hollow stackings, in mV", "methods_and_checks": ["Plane-wave PAW DFT in VASP, for free-standing layers with static nuclei, each in its method's own structure. Any values in HSE06 or the RPA are instead single points on the r²SCAN+rVV10 structures. Each layer's type of structure is assumed, and it may never have been made in that form. r²SCAN+rVV10's steps are 10% off measured ones in bilayers and 20% in thicker stacks, for BN and dichalcogenides. It puts MoS₂'s above those of WS₂, MoSe₂ and WSe₂, where the one study of all four puts it lowest. Barriers, binding energies and gaps weren't checked against measurements, and the one wall's width that was is 51% too large. "], "members": [{"member": "0 GPa", "r²SCAN+rVV10": 161.2, "LDA": 219.3, "HSE06-D3(BJ)": 170.4}, {"member": "1 GPa", "r²SCAN+rVV10": 196.5, "LDA": 240.0, "HSE06-D3(BJ)": 210.7}, {"member": "2 GPa", "r²SCAN+rVV10": 224.4, "LDA": 255.1, "HSE06-D3(BJ)": 242.1}, {"member": "4 GPa", "r²SCAN+rVV10": 262.4, "LDA": 277.4, "HSE06-D3(BJ)": 287.1}, {"member": "8 GPa", "r²SCAN+rVV10": 311.4, "LDA": 304.8, "HSE06-D3(BJ)": 344.7}], "agreement": {"all methods": {"on_each_member's_sign": {"agree": 5, "disagree": 0}, "on_each_pair's_order": {"agree": 10, "disagree": 0}}, "LDA against r²SCAN+rVV10": {"on_each_member's_sign": {"agree": 5, "disagree": 0}, "on_each_pair's_order": {"agree": 10, "disagree": 0}, "mean_difference": 28.1, "mean_absolute_difference_as_percent_of_the_mean_size": 13.3, "mean_absolute_difference_in_changes_between_members_as_percent_of_their_mean_size": 43.1}, "HSE06-D3(BJ) against r²SCAN+rVV10": {"on_each_member's_sign": {"agree": 5, "disagree": 0}, "on_each_pair's_order": {"agree": 10, "disagree": 0}, "mean_difference": 19.8, "mean_absolute_difference_as_percent_of_the_mean_size": 8.6, "mean_absolute_difference_in_changes_between_members_as_percent_of_their_mean_size": 16.0}}}, {"quantity": "the barrier to sliding out of the lower hollow, in meV per cell"}, {"quantity": "the spacing in the lower hollow, in Å", "methods_and_checks": ["Plane-wave PAW DFT in VASP, for free-standing layers with static nuclei, each in its method's own structure. Any values in HSE06 or the RPA are instead single points on the r²SCAN+rVV10 structures. Each layer's type of structure is assumed, and it may never have been made in that form. r²SCAN+rVV10's steps are 10% off measured ones in bilayers and 20% in thicker stacks, for BN and dichalcogenides. It puts MoS₂'s above those of WS₂, MoSe₂ and WSe₂, where the one study of all four puts it lowest. Barriers, binding energies and gaps weren't checked against measurements, and the one wall's width that was is 51% too large. "], "members": [{"member": "0 GPa", "r²SCAN+rVV10": 2.977, "LDA": 2.65}, {"member": "1 GPa", "r²SCAN+rVV10": 2.833, "LDA": 2.557}, {"member": "2 GPa", "r²SCAN+rVV10": 2.728, "LDA": 2.488}, {"member": "4 GPa", "r²SCAN+rVV10": 2.584, "LDA": 2.384}, {"member": "8 GPa", "r²SCAN+rVV10": 2.398, "LDA": 2.243}], "agreement": {"margin": 0.005, "all methods": {"on_each_member's_sign": {"agree": 5, "disagree": 0}, "on_each_pair's_order": {"agree": 10, "disagree": 0}}, "LDA against r²SCAN+rVV10": {"on_each_member's_sign": {"agree": 5, "disagree": 0}, "on_each_pair's_order": {"agree": 10, "disagree": 0}, "mean_difference": -0.24, "mean_absolute_difference_as_percent_of_the_mean_size": 8.9, "mean_absolute_difference_in_changes_between_members_as_percent_of_their_mean_size": 29.9}}}, {"quantity": "the gap in the hollow that is lower in r²SCAN+rVV10, in eV", "methods_and_checks": ["Plane-wave PAW DFT in VASP, for free-standing layers with static nuclei, each in its method's own structure. Any values in HSE06 or the RPA are instead single points on the r²SCAN+rVV10 structures. Each layer's type of structure is assumed, and it may never have been made in that form. r²SCAN+rVV10's steps are 10% off measured ones in bilayers and 20% in thicker stacks, for BN and dichalcogenides. It puts MoS₂'s above those of WS₂, MoSe₂ and WSe₂, where the one study of all four puts it lowest. Barriers, binding energies and gaps weren't checked against measurements, and the one wall's width that was is 51% too large. "], "members": [{"member": "0 GPa", "r²SCAN+rVV10": 0.848, "LDA": 0.392, "HSE06": 1.224}, {"member": "1 GPa", "r²SCAN+rVV10": 0.75, "LDA": 0.34, "HSE06": 1.101}, {"member": "2 GPa", "r²SCAN+rVV10": 0.677, "LDA": 0.306, "HSE06": 1.014}, {"member": "4 GPa", "r²SCAN+rVV10": 0.581, "LDA": 0.267, "HSE06": 0.901}, {"member": "8 GPa", "r²SCAN+rVV10": 0.481, "LDA": 0.227, "HSE06": 0.767}]}, {"quantity": "a lone shear wall's width in the continuum model, in nm", "methods_and_checks": ["Plane-wave PAW DFT in VASP, for free-standing layers with static nuclei, each in its method's own structure. Any values in HSE06 or the RPA are instead single points on the r²SCAN+rVV10 structures. Each layer's type of structure is assumed, and it may never have been made in that form. r²SCAN+rVV10's steps are 10% off measured ones in bilayers and 20% in thicker stacks, for BN and dichalcogenides. It puts MoS₂'s above those of WS₂, MoSe₂ and WSe₂, where the one study of all four puts it lowest. Barriers, binding energies and gaps weren't checked against measurements, and the one wall's width that was is 51% too large. "], "members": [{"member": "0 GPa", "r²SCAN+rVV10": 3.13, "LDA": 2.47}, {"member": "1 GPa", "r²SCAN+rVV10": 2.64, "LDA": 2.18}, {"member": "2 GPa", "r²SCAN+rVV10": 2.35}, {"member": "4 GPa", "r²SCAN+rVV10": 2.01, "LDA": 1.75}, {"member": "8 GPa", "r²SCAN+rVV10": 1.66, "LDA": 1.48}]}]}